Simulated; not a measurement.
{"formula": "Ba3SrO4", "space_group": "Pm-3m", "property": "relaxed structure and formation energy", "method": {"name": "r²SCAN", "program": "dft", "known_error": "On oxides and halides in our tests, it missed measured formation enthalpies by 0.07 eV per atom and volumes by 1% on average. Its competing phases and elements may have used any of our builds. Put on one zero, their energies agreed within 0.13 meV per atom in nine of ten, but about one magnetic run in fifty ended in another state."}, "notes": ["A learned potential took the relaxation's first steps, and DFT finished it. No distortion of lower symmetry was looked for, except any that an order of spins or orbitals brings, so the crystal may be unstable against one.", "The hull is built from a list of measured and predicted phases of these elements, in the same method. Most of those were relaxed by a learned potential and then loosely by DFT, which in a few left the potential's cell as it was.", "A label such as O1 counts that element's sites, in the structure's order.", "The formation energy is relative to bcc Ba, fcc Sr (ferromagnetic in r²SCAN, unlike the real metal; the moments lower that metal by about 8 meV per Sr atom) and O₂ molecules.", "The relaxed crystal is itself among the listed phases, one from the Materials Project.", "The gap in r²SCAN is typically 20 to 30% too narrow, by our tests."], "values": {"formation_energy_eV_per_atom": -2.777, "energy_above_hull_meV_per_atom": 36, "cohesive_energy_eV_per_atom": 5.19, "band_gap_eV": 2.51, "gap_is_direct": true, "least_direct_gap_eV": 2.51, "density_g_per_cm3": 5.74, "volume_Å3_per_atom": 20.37, "magnetic_order": "none", "dimensions_of_bonding": 3, "is_polar": false, "nearest_neighbours_Å": {"Ba–O": 2.73, "Sr–O": 2.73}, "neighbours": {"Ba": "6 O at 2.73 Å [BaO₆ octahedron]", "Sr": "6 O at 2.73 Å [SrO₆ octahedron]", "O1": "6 Ba at 2.73 Å", "O2": "4 Ba at 2.73 Å and 2 Sr at 2.73 Å"}, "shortest_distances_of_other_pairs_Å": {"Ba–Ba": 3.86, "Ba–Sr": 3.86}, "lowest_mixture_of_other_formulas": [{"formula": "BaO", "space_group": "Fm-3m", "share_of_atoms": 0.75, "formation_energy_eV_per_atom": -2.759, "structure_is_from": "the Materials Project"}, {"formula": "SrO", "space_group": "Fm-3m", "share_of_atoms": 0.25, "formation_energy_eV_per_atom": -2.976, "structure_is_from": "the Materials Project"}], "energy_above_that_mixture_meV_per_atom": 36}, "structure": {"cell": {"a": 5.462}, "sites": [["Ba", "3c", 0, 0.5, 0.5], ["Sr", "1a", 0, 0, 0], ["O", "1b", 0.5, 0.5, 0.5], ["O", "3d", 0.5, 0, 0]], "relaxed_in": "r²SCAN", "before_relaxation": {"source": "a calculated one from the Materials Project", "space_group": "Pm-3m", "cell": {"a": 5.532}, "sites": [["Ba", "3c", 0, 0.5, 0.5], ["Sr", "1a", 0, 0, 0], ["O", "1b", 0.5, 0.5, 0.5], ["O", "3d", 0.5, 0, 0]]}}, "notes_on_the_results": {"notes": ["Through its 6 O, Ba shares edges with 8 Ba and 4 Sr, and corners with 6 Ba (Ba–O–Ba 180°). Through its 6 O, Sr shares edges with 12 Ba, and corners with 6 Sr (Sr–O–Sr 180°).", "Another structure of this formula, one from Alexandria in space group Cmmm, lies 13 meV per atom below the crystal. That structure has a formation energy of −2.790 eV per atom and 20.3 Å³ per atom, and is listed with 8 atoms in its primitive cell. On its own mesh of k-points, that structure's gap is 2.5 eV in r²SCAN.", "No moments survive from a start with parallel spins.", "The band gap is direct, at Γ."]}, "run_times": {"relaxation_and_ground_state": ["r²SCAN single point, 2 runs (8 atoms): 5 s (54 k-points, spin-polarised) and 6 s (256 k-points) on 4 vCPUs (AMD EPYC).", "r²SCAN relaxation (8 atoms, 54 k-points, 4 steps): 7 s on 4 vCPUs (AMD EPYC).", "r²SCAN single point with band energies, 2 runs (8 atoms, 54 k-points): 4 s (bands at 2 k-points) and 6 s (bands at 36 k-points) on 4 vCPUs (AMD EPYC).", "Together these used 1.9 vCPU-minutes."]}}